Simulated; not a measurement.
{"formula": "NiGaAtO6", "space_group": "P-31c", "property": "magnetic ground state among collinear orders", "method": {"name": "r²SCAN+U (U = 2.4 eV on Ni)", "program": "dft", "known_error": "On oxides and halides with a U in our tests, it told rightly whether a magnet has a net moment or is an antiferromagnet in 158 of 184, missed measured ordered moments by 0.3 μB on average, and gave an order to 10 of 11 that really have none."}, "notes": ["The moments are spins alone, and a site's is that within a sphere whose radius is about 0.4 of its atom's shortest bond.", "The values with spin–orbit coupling rest on a further run, with no atom moved and the spins started along c. All the others leave it out.", "Nearly all the compounds of At from which the hull is built are copies of like elements' compounds, so a missing competing phase is likelier than usual.", "Spin–orbit coupling, left out unless a result names it, is strong in At. In our r²SCAN tests it raised four astatides' formation energies by 0.2 eV per At atom, lowered KAtF₄'s by as much, and narrowed the astatides' gaps by up to 0.9 eV.", "In our tests on oxides of divalent Mn or Ni, the gap in r²SCAN with a U was mostly too narrow, by up to 1.8 eV."], "caution": "Some of these results are doubtful; see the notes after them.", "structure": {"cell": {"a": 5.131, "c": 8.904}, "sites": [["Ni", "2b", 0, 0, 0], ["Ga", "2c", "1/3", "2/3", 0.25], ["At", "2d", "2/3", "1/3", 0.25], ["O", "12i", -0.0033, 0.3453, 0.6291]], "relaxed_in": "r²SCAN+U (U = 2.4 eV on Ni)", "starting_structure": "a guess, made by putting other elements into another crystal's structure, with its cell estimated from like compounds, by learned potentials and a fit to DFT's volumes"}, "values": {"magnetic_order": "antiferromagnetic", "kind_of_order_is_decided_in_this_method": true, "net_moment_μB_per_formula_unit": 0.0, "site_moments_μB": {"Ni": [1.73, -1.73]}, "with_spin_orbit": {"sizes_of_spin_moments_μB": {"Ni": 1.73}}, "without_it_on_the_same_k_points": {"sizes_of_spin_moments_μB": {"Ni": 1.73}}, "list_of_orders": [{"order": "the ground state's order (spins opposed in all of the Ni–Ni pairs at 4.45 Å and none at 5.13 Å)", "energy_meV_per_magnetic_atom": -7.9}, {"order": "spins opposed in none of the Ni–Ni pairs at 4.45 Å and 2/3 at 5.13 Å", "energy_meV_per_magnetic_atom": -5.6}, {"order": "spins opposed in half of the Ni–Ni pairs at 4.45 Å and none at 5.13 Å", "energy_meV_per_magnetic_atom": -4.1}, {"order": "spins opposed in half of the Ni–Ni pairs at 4.45 Å and 2/3 at 5.13 Å", "energy_meV_per_magnetic_atom": -3.8}, {"order": "parallel spins", "energy_meV_per_magnetic_atom": 0}]}, "ground_state": {"method": "r²SCAN+U", "program": "dft", "energy_above_hull_meV_per_atom": 175}, "notes_on_the_results": {"notes": ["By their coarse meshes of k-points, the list's energies can be several meV off.", "Spins are opposed in all of the Ni–Ni pairs at 4.45 Å and in none at 5.13 Å. The spins form alternating (001) layers, 4.5 Å apart.", "This is the lowest state found from eight collinear starts. The list's distances and energies, per Ni, are from rougher runs with fewer k-points, on the structure relaxed from parallel spins. With the full k-points, and relaxed only where that promised a gain, this state lies 7.9 meV per Ni below parallel spins. Relaxing this order promised next to no gain, so its structure is the one to which the parallel start relaxed. The list leaves out further states, from −1.9 up."]}}